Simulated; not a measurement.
{"formula": "CuInS2", "space_group": "I-42d", "property": "sound speeds, the Debye temperature, and rough estimates of the thermal conductivity", "method": {"name": "Christoffel's equation for sound, starting from the crystal as relaxed in vdW-DF-cx", "program": "VASP 6.6.1", "run_in": "vdW-DF-cx", "by_quantity": ["Debye temperature, longitudinal speed of sound, transverse speed of sound: vdW-DF-cx, from the elastic constants"], "in_general": "The elastic constants, from strained cells in the ground state's own method, give the speeds and the Debye temperature. Cahill's model gives the conductivity of a glass, and Slack's formula a rough one for the crystal, with no scattering calculated and the anharmonicity guessed from Poisson's ratio. In our test on 51 measured crystals, with r²SCAN's elastic constants, Slack's was typically off by a factor of 2.6, either way. The ground state's own program gives the stresses. Our own scripts fit the elastic constants to them, and apply the published formulas."}, "values": {"longitudinal_sound_speed_of_a_polycrystal_in_km/s": 4.69, "shear_sound_speed_of_a_polycrystal_in_km/s": 2.25, "Debye_mean_of_the_sound_speeds_in_km/s": 2.5, "highest_sound_speed_in_any_direction_in_km/s": 5.0, "lowest_sound_speed_in_any_direction_in_km/s": 1.71, "acoustic_impedance_of_a_polycrystal_in_MRayl": 22.5, "Debye_temperature_from_the_elastic_constants_in_K": 270, "least_lattice_thermal_conductivity_at_300_K_by_Cahill's_model_in_W/(m_K)": 0.63, "lattice_thermal_conductivity_at_300_K_by_Slack's_formula_in_W/(m_K)": null}, "structure": {"cell": {"a": 5.506, "c": 11.102}, "sites": [["Cu", "4a", 0, 0, 0], ["In", "4b", 0, 0, 0.5], ["S", "8d", 0.2184, 0.25, 0.125]], "relaxed_in": "vdW-DF-cx", "starting_structure": "a measured one from the Crystallography Open Database"}, "notes_on_the_results": {"notes": ["Sound, from the elastic constants by VASP's vdW-DF-cx: in a polycrystal 4.69 km/s lengthwise and 2.25 in shear, from a bulk modulus of 73.0 GPa, a shear modulus of 24.2 GPa and a density of 4.79 g/cm³. Its acoustic impedance is 22.5 MRayl.", "The three waves' speeds in km/s are 4.37, 2.72 and 2.66 along a; 4.41, 2.72 and 2.72 along c. Over all directions they range from 1.71 to 5.00.", "Debye temperature: 270 K, from a mean speed of 2.50 km/s, which is over the single crystal's directions and weights the slowest waves most.", "Cahill's model gives 0.63 W/(m K) at 300 K for the conductivity that its lattice would have as a glass, which is roughly the least that it could have.", "In vdW-DF-cx it is a metal, whose electrons carry and scatter heat, so Slack's estimate is left out."]}, "run_times": {"this_calculation": ["The learned potential PET-OMat, finite-difference Hessian to precondition DFT's relaxation, 4 runs (8 atoms): 12 s each on 4 vCPUs (AMD EPYC), summing to 48 s.", "VASP, vdW-DF-cx relaxation in a fixed cell for the elastic constants, 4 runs (8 atoms, 12×12×12 k-mesh): from 11 min (3 steps) to 37 min (4 steps) on 16 vCPUs, summing to 90 min.", "Together these used 24 vCPU-hours."]}}